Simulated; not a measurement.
{"material": "amorphous SiO₂/largely crystalline HfO₂ with an oxide layer of 75% Ge and 25% Pa", "family": "dipole layers between amorphous silica and largely crystalline hafnia", "design": {"dopant": "Pa", "codopant": "Ge", "share": 75}, "added_cations_1e14_per_cm2": {"Ge": 5.44, "Pa": 1.81}, "method": "Learned potentials made this structure. NEP89 quenched the two films, and PET-MAD relaxed them, and then, with every mass set to 25 u, melted the middle of the stack at 5000 K, held it at 3200 K for 4.5 ps, cooled it to 1400 K in 9 ps and then to 100 K, and relaxed it. r²SCAN at 500 eV (PAW, Γ point, dipole correction) then relaxed it for up to 12 steps, towards 0.12 eV/Å. Atoms tagged 0 stayed where the potentials put them, and those tagged 2 moved as one body. The undoped stacks' and crystalline oxides' values were calculated beforehand in the DFT code, with the same PAW files. A threshold shift is the vacuum step of a blank, which is the same stack with a layer of HfO₂, less this stack's.", "check_against_measurements": "This method missed its check: for six elements, differences between mean shifts were 0.32 V off, where 0.25 was allowed and predicting no change gives 0.44. That supports a large change's direction, and not its size. The other quantities are unchecked. No measured shift was compared for Ge. No measured shift was compared for Pa.", "limits": "There is no silicon channel, gate metal or fixed charge, and the layer was put at the interface by hand. The potentials have no explicit long-range electrostatics. PET-MAD's energies favour large dipoles more than r²SCAN's do, so it probably exaggerates differences between layers. The slab's free faces can set its gap. The melt's height is fixed by an assumed volume for each oxide, which the added thickness mostly repeats.", "note": "This is one small glass. Its step scatters from glass to glass by 0.6 to 1.2 V, depending on the layer, so only the mean of many is a prediction. A state's shares are as the DFT code divides it among the atoms, and another division would give other shares.", "zero_of_the_shifts": "The blank only adds HfO₂ to HfO₂, which should shift nothing, yet its vacuum step lies 0.26 ± 0.05 V from that of the stack with no layer, for an unknown cause. So the zero of these shifts is unsure by about that much, and those from the blank were mostly more negative than the measured ones. This layer's mean shift is negative from the blank and positive from the stack with no layer, so the calculation doesn't show which way it moves a threshold.", "threshold_shift_of_all_cells_V": {"mean": -0.126, "standard_error": 0.066, "cells": 125, "mean_from_the_stack_with_no_layer": 0.135}, "r2SCAN": {"vacuum_step_hafnia_less_silica_eV": -0.682, "slab_gap_eV": 2.559, "highest_filled_state_shares": {"O": 0.95, "Si": 0.0, "Hf": 0.05, "Ge": 0.0, "Pa": 0.0}, "lowest_empty_state_shares": {"O": 0.09, "Si": 0.0, "Hf": 0.0, "Ge": 0.0, "Pa": 0.91}, "threshold_shift_V": -1.14, "largest_force_left_eV_per_angstrom": 0.084, "dopants": {"Ge": {"effective_coordination_number": 3.98, "oxygen_bond_angstrom": 1.744, "share_of_its_oxygens_on_Si": 0.55, "share_of_its_oxygens_on_Hf": 0.23}, "Pa": {"effective_coordination_number": 5.03, "oxygen_bond_angstrom": 2.156, "share_of_its_oxygens_on_Si": 0.2, "share_of_its_oxygens_on_Hf": 0.6}}, "Si_O_Si_bridges": 41, "oxygens_on_one_Si": 14, "O_O_bonds": 0}, "structure_from_the_learned_potentials": {"cell_angstrom": [10.5, 10.5, 29.0], "elements": "O O Si O O O O O O Si Si Si Si O O Si O Si O O O Si Si O O Si O O Si O O O O Si O Si Si O O Si O O O O O O O O Si O O O Si O O O O Si Si Si Si O Si Si O O O O O Si O O Hf O O Hf O Hf Hf O O O Hf Hf O O Hf O Hf O Hf O O O Hf O Hf O O O O O Hf O O O O O O O O O O O O O O O O Hf O O Hf Hf O O O Hf O O Hf Hf O O O Hf O O Hf Hf O Hf Hf Hf Ge O O O O Ge O Ge Pa O O O O O O Ge Pa O O O O Ge O O Ge", "tags": "1100100101001000111011101110101010011110011010010110010101100001001110102121212121212111222222121111122122221112111121111112112222112222122121221111111111111111111111111", "positions_angstrom": [[9.056, 3.52, 12.777], [2.845, 9.685, 11.636], [0.344, 5.976, 6.054], [9.718, 9.804, 5.242], [3.178, 4.355, 9.992], [4.152, 6.838, 7.74], [7.251, 0.693, 5.126], [8.36, 5.943, 11.415], [0.529, 8.757, 7.361], [4.378, 9.32, 11.193], [0.458, 9.596, 8.733], [3.5, 6.407, 6.313], [5.877, 5.477, 13.807], [6.832, 5.11, 6.604], [0.654, 3.058, 7.785], [5.507, 4.121, 6.472], [7.158, 0.025, 9.551], [8.669, 0.231, 10.11], [7.934, 5.748, 8.921], [6.113, 8.684, 7.746], [1.3, 2.549, 10.256], [4.755, 3.96, 9.584], [7.371, 5.196, 10.305], [4.323, 5.068, 5.857], [0.352, 8.65, 12.095], [1.733, 8.54, 11.276], [6.301, 4.865, 15.281], [5.189, 3.599, 7.98], [0.319, 2.063, 9.072], [5.562, 2.706, 5.6], [6.566, 4.452, 12.781], [8.28, 10.356, 7.33], [5.248, 0.131, 11.378], [6.818, 10.139, 8.013], [4.544, 0.043, 5.21], [0.869, 0.804, 14.741], [1.883, 3.915, 10.938], [3.211, 7.899, 14.132], [9.565, 9.504, 9.549], [5.759, 1.071, 5.763], [3.595, 9.379, 7.361], [4.866, 8.102, 12.131], [5.0, 2.616, 10.494], [9.48, 6.137, 6.983], [2.281, 3.66, 12.495], [8.721, 3.647, 7.334], [3.735, 7.748, 5.351], [1.492, 8.777, 9.693], [0.486, 8.895, 5.726], [9.356, 1.688, 9.744], [4.431, 8.715, 9.708], [1.92, 6.02, 6.531], [4.563, 8.34, 8.165], [6.817, 1.914, 12.355], [1.916, 9.595, 5.282], [5.723, 5.196, 10.127], [0.292, 7.362, 5.157], [3.723, 7.164, 12.805], [5.309, 1.674, 11.78], [8.717, 0.44, 5.858], [3.476, 9.358, 5.732], [0.119, 4.393, 5.575], [10.071, 3.192, 6.569], [7.57, 3.309, 12.173], [9.642, 1.796, 5.857], [0.574, 0.648, 8.357], [2.472, 7.129, 11.729], [0.319, 0.766, 13.222], [4.322, 1.894, 13.04], [8.234, 5.179, 7.471], [8.603, 10.493, 11.713], [5.866, 0.78, 7.36], [6.633, 5.892, 22.347], [6.647, 9.65, 15.286], [4.884, 7.006, 22.056], [6.703, 7.162, 18.6], [6.632, 4.519, 23.819], [4.703, 4.075, 19.795], [1.386, 3.229, 23.447], [6.652, 0.51, 20.175], [3.135, 4.52, 23.818], [6.639, 3.151, 20.034], [8.384, 8.479, 23.443], [5.094, 3.705, 16.444], [1.387, 9.734, 21.86], [5.826, 7.368, 16.751], [8.264, 4.392, 19.669], [9.821, 3.113, 19.576], [3.133, 5.892, 22.344], [3.133, 9.769, 23.819], [10.134, 0.646, 22.343], [10.134, 4.522, 23.82], [3.134, 2.079, 23.874], [6.634, 7.328, 23.872], [1.24, 9.7, 19.761], [1.385, 4.483, 21.863], [10.481, 6.866, 18.812], [10.053, 5.559, 20.243], [4.594, 5.129, 17.88], [4.926, 2.679, 18.197], [9.977, 5.797, 13.827], [8.382, 4.484, 21.864], [8.384, 3.228, 23.446], [10.172, 0.424, 20.254], [10.134, 2.08, 23.871], [3.133, 7.328, 23.869], [4.884, 1.757, 22.056], [10.134, 7.331, 23.871], [8.479, 5.892, 18.147], [3.719, 3.771, 15.097], [10.487, 7.058, 16.714], [8.382, 9.733, 21.859], [2.808, 7.807, 16.795], [7.933, 3.292, 17.799], [4.676, 7.842, 19.019], [9.974, 8.385, 20.035], [8.383, 7.008, 22.055], [3.097, 3.039, 20.148], [6.833, 8.54, 20.009], [6.713, 1.793, 18.514], [3.357, 5.668, 20.208], [6.588, 5.729, 20.064], [9.898, 2.252, 17.639], [6.634, 0.643, 22.346], [10.116, 3.827, 16.275], [3.142, 10.423, 20.05], [10.133, 9.772, 23.812], [1.385, 8.479, 23.443], [4.884, 9.73, 21.862], [1.385, 1.76, 22.056], [8.506, 9.759, 19.701], [1.332, 3.796, 19.677], [4.885, 4.481, 21.861], [6.635, 2.078, 23.872], [6.634, 9.77, 23.818], [4.884, 8.476, 23.445], [0.414, 9.706, 17.846], [8.384, 1.759, 22.055], [3.134, 0.643, 22.347], [3.168, 6.611, 18.375], [1.384, 7.008, 22.054], [5.012, 9.644, 19.757], [10.133, 5.894, 22.347], [4.885, 3.228, 23.445], [5.492, 0.157, 16.169], [6.011, 1.821, 16.07], [5.606, 10.443, 17.921], [1.774, 7.814, 19.281], [4.352, 5.712, 13.22], [6.622, 7.889, 15.336], [3.9, 10.283, 15.603], [3.076, 2.835, 13.788], [9.645, 9.215, 16.341], [1.241, 2.41, 18.209], [8.3, 8.523, 17.968], [10.219, 1.043, 15.866], [8.5, 0.695, 18.094], [7.676, 3.624, 10.579], [9.204, 9.307, 14.268], [2.858, 8.882, 15.497], [9.192, 5.495, 15.838], [1.33, 9.732, 15.135], [2.051, 1.858, 14.783], [6.422, 7.013, 13.85], [1.436, 5.364, 18.367], [9.73, 5.115, 12.245], [0.578, 4.936, 11.095], [8.278, 7.375, 15.599], [9.832, 9.897, 12.765]]}, "structure_after_r2SCAN": {"cell_angstrom": [10.5, 10.5, 29.0], "elements": "O O Si O O O O O O Si Si Si Si O O Si O Si O O O Si Si O O Si O O Si O O O O Si O Si Si O O Si O O O O O O O O Si O O O Si O O O O Si Si Si Si O Si Si O O O O O Si O O Hf O O Hf O Hf Hf O O O Hf Hf O O Hf O Hf O Hf O O O Hf O Hf O O O O O Hf O O O O O O O O O O O O O O O O Hf O O Hf Hf O O O Hf O O Hf Hf O O O Hf O O Hf Hf O Hf Hf Hf Ge O O O O Ge O Ge Pa O O O O O O Ge Pa O O O O Ge O O Ge", "tags": "1100100101001000111011101110101010011110011010010110010101100001001110102121212121212111222222121111122122221112111121111112112222112222122121221111111111111111111111111", "positions_angstrom": [[9.082, 3.504, 12.675], [2.84, 9.694, 11.604], [0.344, 5.976, 6.054], [9.718, 9.804, 5.242], [3.175, 4.38, 9.94], [4.152, 6.838, 7.74], [7.251, 0.693, 5.126], [8.368, 5.947, 11.385], [0.529, 8.757, 7.361], [4.376, 9.338, 11.179], [0.458, 9.596, 8.733], [3.5, 6.407, 6.313], [5.95, 5.51, 13.756], [6.832, 5.11, 6.604], [0.654, 3.058, 7.785], [5.507, 4.121, 6.472], [7.17, 0.027, 9.546], [8.68, 0.24, 10.107], [7.922, 5.777, 8.901], [6.113, 8.684, 7.746], [1.33, 2.545, 10.246], [4.753, 3.99, 9.568], [7.363, 5.219, 10.282], [4.323, 5.068, 5.857], [0.378, 8.638, 12.064], [1.756, 8.525, 11.242], [6.416, 4.915, 15.226], [5.189, 3.599, 7.98], [0.332, 2.064, 9.075], [5.562, 2.706, 5.6], [6.585, 4.449, 12.73], [8.28, 10.356, 7.33], [5.235, 0.159, 11.297], [6.818, 10.139, 8.013], [4.544, 0.043, 5.21], [0.945, 0.849, 14.682], [1.898, 3.935, 10.901], [3.102, 7.858, 14.084], [9.568, 9.506, 9.546], [5.759, 1.071, 5.763], [3.595, 9.379, 7.361], [4.87, 8.165, 12.169], [4.997, 2.654, 10.473], [9.48, 6.137, 6.983], [2.322, 3.74, 12.46], [8.721, 3.647, 7.334], [3.735, 7.748, 5.351], [1.505, 8.769, 9.663], [0.486, 8.895, 5.726], [9.364, 1.697, 9.736], [4.432, 8.676, 9.715], [1.92, 6.02, 6.531], [4.563, 8.34, 8.165], [6.824, 1.915, 12.293], [1.916, 9.595, 5.282], [5.715, 5.229, 10.11], [0.292, 7.362, 5.157], [3.732, 7.174, 12.78], [5.31, 1.69, 11.734], [8.717, 0.44, 5.858], [3.476, 9.358, 5.732], [0.119, 4.393, 5.575], [10.071, 3.192, 6.569], [7.584, 3.306, 12.107], [9.642, 1.796, 5.857], [0.574, 0.648, 8.357], [2.518, 7.118, 11.659], [0.441, 0.78, 13.144], [4.314, 1.892, 12.986], [8.234, 5.179, 7.471], [8.653, 10.521, 11.711], [5.866, 0.78, 7.36], [6.744, 5.898, 22.277], [6.801, 9.67, 15.27], [4.995, 7.012, 21.986], [6.807, 7.18, 18.549], [6.743, 4.525, 23.749], [4.81, 4.083, 19.73], [1.497, 3.235, 23.377], [6.766, 0.512, 20.096], [3.246, 4.526, 23.748], [6.758, 3.154, 19.975], [8.496, 8.485, 23.373], [5.22, 3.731, 16.377], [1.498, 9.74, 21.79], [5.938, 7.395, 16.688], [8.373, 4.397, 19.606], [9.94, 3.134, 19.504], [3.244, 5.898, 22.275], [3.245, 9.775, 23.749], [10.245, 0.652, 22.273], [10.245, 4.528, 23.75], [3.245, 2.085, 23.804], [6.745, 7.335, 23.802], [1.359, 9.731, 19.692], [1.497, 4.489, 21.793], [10.591, 6.913, 18.754], [10.164, 5.579, 20.165], [4.721, 5.156, 17.808], [5.05, 2.698, 18.13], [10.014, 5.772, 13.76], [8.493, 4.49, 21.794], [8.496, 3.234, 23.377], [10.275, 0.45, 20.175], [10.245, 2.087, 23.801], [3.244, 7.334, 23.8], [4.995, 1.763, 21.987], [10.245, 7.338, 23.801], [8.593, 5.896, 18.066], [3.849, 3.81, 15.022], [10.557, 7.173, 16.654], [8.494, 9.739, 21.789], [2.958, 7.887, 16.758], [8.032, 3.288, 17.736], [4.794, 7.851, 18.97], [10.104, 8.412, 19.995], [8.495, 7.014, 21.986], [3.197, 3.062, 20.058], [6.936, 8.546, 19.957], [6.818, 1.802, 18.45], [3.453, 5.678, 20.128], [6.71, 5.738, 19.992], [10.011, 2.276, 17.575], [6.745, 0.649, 22.277], [10.217, 3.902, 16.265], [3.258, 10.442, 19.985], [10.244, 9.778, 23.743], [1.496, 8.485, 23.373], [4.995, 9.736, 21.792], [1.497, 1.766, 21.986], [8.615, 9.769, 19.657], [1.446, 3.852, 19.601], [4.996, 4.487, 21.791], [6.746, 2.085, 23.803], [6.746, 9.776, 23.748], [4.996, 8.482, 23.376], [0.518, 9.781, 17.788], [8.495, 1.766, 21.986], [3.245, 0.649, 22.277], [3.286, 6.635, 18.306], [1.495, 7.015, 21.985], [5.118, 9.655, 19.696], [10.244, 5.9, 22.277], [4.996, 3.234, 23.375], [5.592, 0.179, 16.088], [6.102, 1.843, 15.977], [5.676, 10.461, 17.839], [1.892, 7.848, 19.206], [4.42, 5.753, 13.196], [6.727, 7.909, 15.266], [4.05, 10.272, 15.404], [3.127, 2.893, 13.74], [9.673, 9.319, 16.344], [1.353, 2.468, 18.118], [8.426, 8.513, 17.952], [10.27, 1.089, 15.786], [8.604, 0.668, 17.984], [7.665, 3.642, 10.514], [9.323, 9.385, 14.256], [2.926, 8.924, 15.429], [9.316, 5.566, 15.815], [1.41, 9.808, 15.139], [2.082, 1.952, 14.748], [6.52, 7.039, 13.777], [1.539, 5.417, 18.28], [9.746, 5.109, 12.181], [0.582, 4.938, 11.024], [8.392, 7.431, 15.542], [9.909, 9.924, 12.733]]}, "run_times": ["melt and quench of 2 cells with the learned potential PET-MAD, 64 runs (169 atoms): 3,075 to 6,263 s each on 4 vCPUs (AMD EPYC, Intel Xeon).", "r²SCAN relaxation, 128 runs (169 atoms): 196 to 2,552 s each on 16 vCPUs (AMD EPYC, Intel Xeon).", "HSE06 single point, 4 runs (169 atoms): 433 to 587 s each on 16 vCPUs (AMD EPYC)."]}